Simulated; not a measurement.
{"formula": "Cs3NbSe4", "space_group": "Pnma", "property": "band gap", "method": {"name": "HSE06, without phonons or spin–orbit coupling, but for the values that name the coupling", "program": "dft", "known_error": "In our tests on 150 semiconductors to which it gave 1 to 4 eV, HSE06 missed the measured gap by 0.3 eV on average, and was up to about 1 eV too narrow in ionic ones."}, "caution": "The crystal's structure or ground state is in some doubt; see the notes after the results.", "values": {"band_gap_eV": 2.95, "gap_type": "direct", "valence_top_at": "Γ", "conduction_bottom_at": "Γ", "least_direct_gap_eV": 2.95, "band_gap_with_spin_orbit_eV": 2.93}, "structure": {"cell": {"a": 10.241, "b": 11.822, "c": 10.249}, "sites": [["Cs", "4c", 0.1449, 0.25, 0.093], ["Cs", "8d", 0.0462, 0.5398, 0.2935], ["Nb", "4c", 0.2205, 0.25, 0.5203], ["Se", "4c", 0.0029, 0.25, 0.4303], ["Se", "4c", 0.2058, 0.25, 0.7536], ["Se", "8d", 0.1672, 0.5817, 0.9532]], "relaxed_in": "r²SCAN+rVV10", "starting_structure": "a measured one from the Crystallography Open Database"}, "ground_state": {"method": "r²SCAN+rVV10", "program": "dft", "energy_above_hull_meV_per_atom": 0, "band_gap_eV": 2.41, "magnetic_order": "none"}, "notes_on_the_results": {"notes": ["The gap with spin–orbit coupling is HSE06's, less the 0.02 eV that the coupling takes from the gap in r²SCAN on this structure.", "The remaining notes are on the crystal's structure and ground state.", "Learned potentials relaxed some other structures of this formula and put them higher, and DFT didn't calculate them, so one may still be lower."]}, "run_times": {"this_property": ["HSE06 single point with band energies (32 atoms, 4 k-points, bands at 4 k-points): 34 s on 32 vCPUs (AMD EPYC).", "r²SCAN single point (32 atoms, 8 k-points): 39 s on 4 vCPUs (Intel Xeon).", "r²SCAN single point (32 atoms, 36 k-points): 14 s on 16 vCPUs (AMD EPYC).", "r²SCAN single point with band energies, 2 runs (32 atoms, 8 k-points): 10 s (bands at 4 k-points) and 52 s (bands at 46 k-points) on 16 vCPUs.", "r²SCAN+SOC single point with band energies (32 atoms, 8 k-points, with a search for the band edges over many further k-points): 80 s on 16 vCPUs (Intel Xeon).", "Together these used 62 vCPU-minutes.", "Of these, the runs added for a study of the band edges with spin–orbit coupling (methods run: r²SCAN, r²SCAN+SOC) used 44 vCPU-minutes.", "A calculation may also rest on runs that weren't added for it."]}}